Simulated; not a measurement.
{"material": "amorphous Sn₆₂Ga₂₆W₁₂ oxide", "nominal_atomic_percent": {"Ga": 8.7, "O": 66.56, "Sn": 20.74, "W": 4.01}, "how_its_cells_were_made": "The learned potential PET-MAD-S 1.6 cooled 6 melts of about 100 atoms (starting temperature 3300 to 3500 K) at 72 to 78 K/ps, with its pressure corrected to DFT's, to 45% of their starting temperature, and then to 300 K in a few ps. VASP, in r²SCAN+rVV10 without spin, then relaxed each glass's atoms and volume at 0 K. Springs kept the hot anions from pairing. So fast a quench leaves more disorder than a real glass has, and the composition may really crystallise or unmix.", "cell": "Number 4 of 6. One cell's values scatter about the glass's.", "atoms_in_the_cell": {"Ga": 8, "O": 64, "Sn": 20, "W": 4}, "structure": {"method": "A learned potential's quench, last relaxed in r²SCAN+rVV10 by our DFT code.", "cubic_cell_side_angstrom": 10.97, "positions_angstrom": {"Ga": [[5.79, 5.27, 3.28], [7.08, 10.86, 9.49], [4.74, 2.84, 6.66], [4.88, 1.92, 3.31], [7.08, 8.15, 8.17], [2.48, 4.0, 7.8], [9.54, 8.57, 9.91], [5.02, 7.84, 5.47]], "O": [[4.21, 5.63, 2.47], [5.72, 1.54, 5.17], [6.15, 6.44, 8.08], [0.45, 1.42, 10.43], [0.42, 8.12, 6.44], [1.08, 1.73, 2.88], [5.73, 0.51, 2.36], [10.76, 9.96, 9.42], [8.7, 2.55, 6.37], [8.25, 9.46, 8.72], [0.7, 10.41, 1.19], [2.06, 2.58, 8.88], [7.8, 10.26, 5.59], [8.7, 7.24, 4.6], [2.45, 6.18, 5.01], [1.75, 8.02, 8.65], [10.45, 0.11, 6.76], [3.64, 9.82, 1.63], [5.7, 1.25, 10.07], [4.42, 3.5, 8.47], [0.11, 7.71, 10.94], [8.66, 5.24, 7.55], [0.11, 2.95, 5.05], [3.39, 1.37, 0.48], [0.97, 4.85, 6.82], [8.83, 0.88, 9.82], [10.36, 2.93, 8.18], [5.59, 6.1, 4.96], [1.18, 5.19, 9.41], [2.49, 10.34, 7.52], [10.54, 5.45, 4.79], [9.53, 9.49, 3.35], [8.42, 7.15, 9.53], [7.26, 0.85, 7.83], [3.73, 7.92, 6.77], [3.84, 4.54, 10.88], [9.61, 1.26, 1.45], [6.49, 4.8, 10.2], [9.71, 4.05, 2.67], [8.45, 1.63, 3.81], [8.23, 4.68, 4.99], [3.64, 3.03, 2.42], [1.76, 4.87, 2.98], [9.99, 6.81, 2.28], [4.14, 8.07, 3.78], [2.26, 6.28, 1.13], [3.9, 7.28, 9.86], [3.68, 10.46, 9.86], [9.37, 9.55, 0.59], [1.38, 8.37, 3.0], [1.42, 3.57, 0.72], [4.51, 1.15, 7.41], [6.25, 3.83, 6.39], [6.72, 8.94, 3.35], [3.46, 0.61, 3.62], [5.68, 9.51, 8.08], [7.5, 5.73, 2.74], [6.53, 9.79, 10.88], [3.27, 5.65, 7.84], [6.96, 7.86, 6.24], [9.61, 4.17, 10.58], [5.05, 9.77, 5.33], [6.01, 3.43, 3.48], [3.06, 3.39, 6.0]], "Sn": [[3.81, 1.56, 9.31], [1.82, 6.85, 10.27], [10.8, 8.62, 1.83], [10.22, 2.18, 3.27], [1.95, 6.89, 6.83], [5.0, 10.87, 0.47], [5.99, 10.95, 6.57], [2.66, 6.89, 3.1], [4.72, 9.95, 3.37], [7.02, 5.74, 6.33], [3.69, 9.02, 8.5], [9.99, 4.13, 6.43], [2.27, 0.5, 1.91], [4.81, 5.45, 9.28], [9.25, 1.23, 7.76], [0.38, 3.43, 9.93], [0.65, 9.74, 7.6], [8.29, 5.19, 9.6], [7.33, 2.8, 4.91], [1.61, 4.3, 4.86]], "W": [[2.89, 4.32, 1.43], [10.15, 0.31, 0.07], [9.23, 5.64, 3.39], [8.16, 8.96, 4.38]]}}, "density": {"method": "The volume that VASP's r²SCAN+rVV10 gave after the learned potential's quench.", "known_error": "It was 4% from the measured density (root mean square) in 45 oxide glasses and dense films.", "g_per_cm3": 5.9}, "thermal_conductivity": {"method": "Calculated by the harmonic theory of Allen and Feldman, in r²SCAN+rVV10 without spin, by our plane-wave PAW DFT code. That relaxed the cell's atoms again at its volume, to 0.003 eV/Å, and found its force constants by perturbation theory, at 500 eV and Γ. They were interpolated to 4×4×4 wavevectors, with the long-ranged forces of the Born charges. A mode's diffusivity sums its couplings to the others by the heat flux, and we gave that sum's delta function a Gaussian's standard deviation of 1.2 meV, which is four spacings of the lower half of the modes. The modes have Bose–Einstein statistics, and the structure is frozen at every temperature. Anharmonicity, the long free paths of sound waves, any electrons' heat and a film's interfaces are left out.", "known_error": "It usually reads low, and it failed its check on films. For about 55 bulk oxide glasses at room temperature, it gave a median 0.8 of the measured value, and 0.65 to 1.1 for eight in ten. About a quarter of those were measured as diffusivities, which we multiplied by our own heat capacities. For 19 oxide and nitride films the median was 0.8 too, but that range was 0.5 to 1.6, and it predicted the changes between one laboratory's films no better than assuming none. In–Zn and In–Ga–Zn oxides read 0.45 to 0.75, and no oxide of Hf or Zr could be checked. Other temperatures are nearly unchecked, and the cold values can be much lower still, as Si₃N₄'s was at 100 K.", "at_300_k_w_per_m_k": 0.66, "along_x_y_and_z_at_300_k_w_per_m_k": [0.668, 0.662, 0.651], "by_temperature_w_per_m_k": {"100 K": 0.352, "150 K": 0.471, "200 K": 0.556, "250 K": 0.616, "300 K": 0.66, "400 K": 0.716, "500 K": 0.747, "600 K": 0.766}}, "dielectric_response": {"method": "Perturbation theory in r²SCAN+rVV10 by our DFT code, on a shifted 2×2×2 mesh, with the ions' part from the harmonic modes at Γ. One soft mode can dominate that part in a cell.", "known_error": "These weren't themselves checked against measurements. In 356 oxide cells both constants were a median 2% above those of a method in VASP, whose static constant erred by about 25% against measured oxides. That one was 1.6 to 1.8 times too high for five of nine films with much La or Zr, and only 0.4 to 0.6 of the four highest measured constants, those of Nb₂O₅, SrTa₂O₆, LaLuO₃ and a bismuth borate.", "electronic_dielectric_constant": 3.85, "static_dielectric_constant": 11.8, "mean_born_charges_e": {"Ga": 3.08, "O": -2.02, "Sn": 4.07, "W": 5.85}}, "run_times": ["r²SCAN+rVV10 relaxation, perturbation theory with a field and Allen–Feldman sums in our DFT code (96 atoms): 692 s on 16 vCPUs (AMD EPYC)."]}